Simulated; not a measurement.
{"formula": "ScZr3Ti2", "space_group": "P-62m", "property": "relaxed structure and formation energy", "method": {"name": "r²SCAN", "program": "dft", "known_error": "On alloys and other crystals with few anions or none in our tests, it missed measured formation enthalpies by 0.05 eV per atom and volumes by 1.5% on average. Its competing phases and elements may have used any of our builds. Put on one zero, their energies agreed within 0.13 meV per atom in nine of ten, but about one magnetic run in fifty ended in another state."}, "notes": ["A learned potential took the relaxation's first steps, and DFT finished it. No distortion of lower symmetry was looked for, except any that an order of spins or orbitals brings, so the crystal may be unstable against one.", "The hull is built from a list of measured and predicted phases of these elements, in the same method. Most of those were relaxed by a learned potential and then loosely by DFT, which in a few left the potential's cell as it was.", "In our tests the cohesive energies of 22 transition metals missed by 0.4 eV per atom on average, and a compound carries its elements' errors in proportion.", "The states at the Fermi level are averaged over about 0.1 eV.", "Our list of phases has no other structure of this formula, so none was compared.", "r²SCAN can give a metal moments that are too large, or that the real one lacks, and can choose the wrong order."], "values": {"formation_energy_eV_per_atom": 0.056, "energy_above_hull_meV_per_atom": 68, "cohesive_energy_eV_per_atom": 5.02, "band_gap_eV": 0.0, "states_at_fermi_level_per_eV_per_atom": 0.7, "unenhanced_sommerfeld_coefficient_mJ_per_K2_per_mol_of_atoms": 1.64, "density_g_per_cm3": 5.26, "volume_Å3_per_atom": 21.79, "magnetic_order": "antiferromagnetic", "kind_of_order_is_decided_in_this_method": true, "net_moment_μB_per_formula_unit": 0.0, "dimensions_of_bonding": 3, "is_polar": false, "nearest_neighbours_Å": {"Zr–Ti": 3.07, "Sc–Zr": 3.15}, "neighbours": {"Sc": "6 Zr at 3.15 Å and 6 Ti at 3.18 Å [anticuboctahedron]", "Zr": "4 Ti at 3.07 Å, 6 Zr (4 at 3.10 and 2 at 3.34 Å) and 2 Sc at 3.15 Å [anticuboctahedron]", "Ti": "6 Zr at 3.07 Å, 3 Sc at 3.18 Å and 3 Ti at 3.18 Å [anticuboctahedron]"}, "lowest_mixture_of_other_formulas": [{"formula": "ScZr8", "space_group": "P6/mmm", "share_of_atoms": 0.562, "formation_energy_eV_per_atom": -0.02, "structure_is_by_analogy": true}, {"formula": "Ti", "share_of_atoms": 0.333}, {"formula": "Sc", "share_of_atoms": 0.104}], "energy_above_that_mixture_meV_per_atom": 68}, "structure": {"cell": {"a": 5.504, "c": 4.983}, "sites": [["Sc", "1a", 0, 0, 0], ["Zr", "3g", 0.3502, 0, 0.5], ["Ti", "2c", "1/3", "2/3", 0]], "relaxed_in": "r²SCAN", "before_relaxation": {"source": "a calculated one from the Open Quantum Materials Database", "space_group": "P-62m", "cell": {"a": 5.472, "c": 4.927}, "sites": [["Sc", "1a", 0, 0, 0], ["Zr", "3g", 0.3484, 0, 0.5], ["Ti", "2c", "1/3", "2/3", 0]]}}, "notes_on_the_results": {"notes": ["The formation energy is relative to hcp Sc (ferromagnetic in r²SCAN, unlike the real metal; the moments lower that metal by about 40 meV per Sc atom), ω-Zr (lower in r²SCAN than its usual form) and ω-Ti (lower in r²SCAN than its usual form)."]}, "run_times": {"relaxation_and_ground_state": ["The learned potential PET-MAD, first guess at the structure, which DFT may not use (6 atoms): 14 s on 4 vCPUs (Intel Xeon).", "r²SCAN single point, 12 runs: from 12 s (6 atoms, 384 k-points, light settings) to 98 s (12 atoms, 196 k-points, spin-polarised, light settings) on 4 vCPUs (Intel Xeon), summing to 6.9 min.", "r²SCAN single point, 3 runs (spin-polarised, light settings): from 8 s (6 atoms, 392 k-points) to 12 s (12 atoms, 192 k-points) on 16 vCPUs (AMD EPYC), summing to 29 s.", "r²SCAN relaxation, 2 runs (6 atoms, 392 k-points, 5 steps): 21 to 32 s each on 4 vCPUs (Intel Xeon).", "r²SCAN relaxation (6 atoms, 392 k-points, spin-polarised, 5 steps): 9 s on 16 vCPUs (AMD EPYC).", "r²SCAN single point with band energies (6 atoms, 810 k-points, bands at 200 k-points, spin-polarised): 32 s on 16 vCPUs (Intel Xeon).", "Together these used 51 vCPU-minutes."]}}